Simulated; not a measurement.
{"formula": "LiCd3", "space_group": "P6_3/mmc", "property": "orbital make-up of the electronic states", "method": {"name": "r²SCAN, with Löwdin's projections of the states", "program": "our DFT code", "known_error": "In our tests on 61 crystals, our DFT code and VASP agreed within 0.05 eV on a centre and 1 point on a share nine times in ten, but another choice of orbitals often changes a share by 10 to 60% of itself, and typically moves a centre by 0.1 eV, or by 0.3 for an early metal's d and 0.7 for a metal's p."}, "notes": ["Our DFT code projects the states on free atoms' orbitals, made orthogonal by Löwdin's method, and our own script averages over energy, so counts and shares are approximate.", "A shell's centre is the mean energy of the middle 80% of its filled states, over all its element's atoms, and its marks are the means around their 10% and 90% points. Its count includes its share of the bonds, so a formally empty shell has one too.", "In our tests against measurement (in arXiv:1505.05245 and arXiv:2007.11150), r²SCAN put the d states of Zn and Cd 1.6 to 3.2 eV too high.", "Energies are from the Fermi level, and states are counted down to −17 eV. A shell may have gaps between its marks, so its centre is a mean and needn't be a level. Weight in a distant band can pull a mark far out, and the centre too.", "Densities of states are of both spins, and are converged to about 5%, except beside narrow peaks and in dips. Those at the Fermi level are averaged over about 0.1 eV, so beside a steep edge they take in its tail."], "caution": "Some of these results are doubtful; see the notes after them.", "values": {"filled_shells": {"Cd 4d": {"electrons_per_atom": 10.0, "centre_eV": -9.32, "lower_mark_eV": -9.9, "upper_mark_eV": -8.7}}, "states_at_the_fermi_level_per_eV_per_atom": 0.27, "mean_states_per_eV_per_atom_in_ranges_from_the_fermi_level": {"−1.5 to 0 eV": 0.31, "−0.3 to 0 eV": 0.27, "0 to 0.3 eV": 0.25, "0 to 1.5 eV": 0.24}, "shares_at_the_fermi_level_percent": {"Cd 4d": 1, "the rest": 99}, "states_at_the_fermi_level_per_eV_per_atom_of_its_element": {"Cd 4d": 0.004}}, "structure": {"cell": {"a": 6.117, "c": 4.834}, "sites": [["Li", "2c", "1/3", "2/3", 0.25], ["Cd", "6h", 0.8305, 0.661, 0.25]], "relaxed_in": "r²SCAN", "starting_structure": "a calculated one from the Materials Project"}, "ground_state": {"method": "r²SCAN", "program": "our DFT code", "energy_above_hull_meV_per_atom": 0, "magnetic_order": "none"}, "notes_on_the_results": {"notes": ["Within 1.5 eV of the Fermi level the density of states, per eV and atom and averaged over about 0.1 eV, is highest (0.36) at −1.10 eV. Within 1.5 eV of the Fermi level it is lowest (0.21) at +1.15 eV.", "The rest of the states lies in shells that aren't named, such as most elements' outer s, or in no orbital, as between the atoms. At the Fermi level it is so large that the named shells are a poor description. Most metals' empty p shells aren't projected on, so their neighbours' counts and shares take in part of that weight."]}, "run_times": {"this_property": ["Our DFT code, r²SCAN single point with density of states (8 atoms, 392 k-points, 2,366-point k-mesh for the density of states): 45 s on 4 vCPUs (Intel Xeon)."]}}